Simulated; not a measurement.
{"formula": "Sr2MgHfS5", "space_group": "Cmc2_1", "property": "refractive index and optical absorption", "method": {"name": "r²SCAN by independent particles, moved to HSE06's gap, without excitons, local fields, phonons or spin–orbit coupling", "program": "dft", "known_error": "In our tests on 54 crystals with direct gaps over 1.2 eV, it missed the refractive index measured below the gap by 3% on average, while Abbe numbers were about a quarter too high, and absorption near the edge was often only half the measured."}, "notes": ["The onsets share the error of HSE06's gap. In our tests on 150 semiconductors to which it gave 1 to 4 eV, HSE06 missed the measured gap by 0.3 eV on average, and was up to about 1 eV too narrow in ionic ones.", "The remaining notes are on the crystal's structure and ground state.", "The gap in r²SCAN is typically 20 to 30% too narrow, by our tests."], "structure": {"cell": {"a": 3.923, "b": 16.845, "c": 12.875}, "sites": [["Sr", "4a", 0, 0.0937, 0], ["Sr", "4a", 0, 0.1306, 0.361], ["Mg", "4a", 0, 0.4461, 0.2183], ["Hf", "4a", 0, 0.2198, 0.6417], ["S", "4a", 0, 0.0684, 0.6105], ["S", "4a", 0, 0.2722, 0.0058], ["S", "4a", 0, 0.2992, 0.271], ["S", "4a", 0, 0.3656, 0.6694], ["S", "4a", 0, 0.4988, 0.8873]], "relaxed_in": "r²SCAN", "starting_structure": "a calculated one from the Alexandria database"}, "values": {"refractive_index_at_long_wavelengths": 2.33, "electronic_permittivity": 5.41, "refractive_index_at_589_nm": 2.47, "refractive_index_at_589_nm_by_polarisation": {"along a": 2.53, "along b": 2.51, "along c": 2.37}, "birefringence_at_long_wavelengths": 0.114, "birefringence_at_589_nm": 0.158, "abbe_number": null, "onset_of_direct_absorption_at_1_per_μm_eV": 2.63, "onset_above_band_gap_eV": 0.36, "onset_of_direct_absorption_at_10_per_μm_eV": 3.82, "direct_absorption_at_589_nm_per_μm": 0, "efficiency_of_an_ideal_solar_cell_0.5_μm_thick_by_direct_absorption_percent": 8.4}, "ground_state": {"method": "r²SCAN", "program": "dft", "energy_above_hull_meV_per_atom": 41, "magnetic_order": "none"}, "notes_on_the_results": {"notes": ["Every transition is moved up by 0.55 eV, which makes the least direct gap 2.36 eV, as in HSE06. The band gap in HSE06 is 2.27 eV, and without phonons nothing is absorbed between the two.", "The transition across r²SCAN's least direct gap, at Γ, is forbidden or nearly so: its Kane energy 2|p|²/m is under 0.01 eV. The first transition at that point whose mean Kane energy is 1 eV or more lies 1.26 eV higher.", "Some polarisation reaches 1 per μm at 2.60 eV, and at 3.48 eV all of them do, a spread of 0.88 eV. By axis, it is first reached at 2.60 eV along a, 3.48 eV along b and 2.66 eV along c.", "Up to 9 eV, the mean ε₂, smoothed, has peaks of 0.91 at 3.2 eV, 6.7 at 4.2 eV and 7.4 at 7.6 eV.", "The mean index rises by 0.1614 from 656 to 486 nm, for an Abbe number of 9.1, which doesn't count, since the crystal absorbs at or near those wavelengths.", "Sunlight (AM1.5G) offers 9.4 mA/cm² above the band gap of 2.27 eV, of which a film 500 nm thick on a mirror, with no reflection at its front, absorbs 4.6 by direct transitions. With only the radiative loss of a perfect absorber with that gap, a film's efficiency would be 8.4%."]}, "run_times": {"this_property": ["HSE06 single point with band energies (18 atoms, 24 k-points, bands at 3 k-points): 62 s on 16 vCPUs (AMD EPYC).", "r²SCAN single point with independent-particle optics, 2 runs (18 atoms, 81 k-points): 63 s (1 k-point for the optics, 61 empty bands) and 18 min (109 empty bands) on 4 vCPUs (AMD EPYC).", "Together these used 93 vCPU-minutes."]}}